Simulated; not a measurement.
{"material": "amorphous Y₂O₃ on Si", "family": "amorphous insulators on silicon, germanium and other cubic channels", "design": {"channel": "Si", "host": "Y", "guest": null, "share": 0.3, "nitrogen": 0}, "what": "one periodic stack of amorphous Y₂O₃ and Si(001), with two interfaces", "formula": "Y44O82Si88", "method": "A stack is periodic, with two abrupt interfaces on Si(001), and has no native oxide, interlayer, hydrogen or fixed charge. The insulator has just enough extra anions to take the electrons of the faces' cut bonds. The insulator was melted and quenched between the faces by the learned potential PET-MAD, with every mass set to 25 u, under restraints that keep the channel whole, its back bonds free of anions, the anions apart and the film unpolarised. Then r²SCAN relaxed it for up to about eight steps at one k-point, with the channel's inner planes held, and lined up the two sides by the potentials at their atoms. The insulator's edges are medians over 6 cells of the glass alone, which PET-MAD quenched and r²SCAN relaxed. They are from PBE0 with 1/ε∞ of exact exchange, in one snapshot of PET-MAD's zero-point and 300 K vibrations. The channel's edges are HSE06's at r²SCAN's lattice, with the valence edge raised as spin–orbit coupling raises r²SCAN's. The code is our DFT code, but for the channel's lattice and spin–orbit shift and the glass's ε∞, which are VASP's.", "check_against_measurements": {"summary": "This method failed its check, against internal photoemission from one group on 12 channels and photoemission from seven groups on silicon. Between channels, a change in the insulator's conduction edge over the channel's valence edge was 0.68 eV off (root mean square), where 0.5 was allowed and predicting no change gives 0.70. A change of insulator was 0.69 eV off for electrons, against 0.64, and 0.87 for holes, against 0.92. Without silica, both were about twice as far off as predicting no change. Against internal photoemission, the conduction edges of insulators other than silica lay 0.5 eV too low on silicon, on average, and 0.5 eV too high on germanium. Barriers for holes were 0.7 eV too high on average, and Al₂O₃'s and HfO₂'s on silicon 0.9 to 2.3 eV too high. Nine of the alloy channels weren't compared, SiGe among them. The channel's gap, which the barrier for electrons subtracts, is unchecked, as are the density, the permittivity and the bonds.", "properties": {}}, "caveats": ["The potential feels no long-range field, and it sets where the ions near the interface end up, and so the interface's dipole. Melting eight pairs again in r²SCAN moved their mean barriers by up to 0.7 eV, and the standard errors leave that out.", "A stack has a gap if r²SCAN gives it over 0.3 eV at its one k-point. The others are averaged in, and the mean is unsound if they are the majority.", "By our own rule, a cell is partly crystallised if its cations' strongest Bragg peak is over half a perfect crystal's. Glassy ones have 0.15 to 0.4 of it, and some lie between.", "The hybrid's gaps of these glasses can miss those of real films by about 2 eV either way. Silica's is 9.9 eV against a measured 8.9 (Afanas'ev and Stesmans, 2000)."], "against_photoemission": "In this design's mean, the insulator's conduction edge over the channel's valence edge is 0.16 eV below the median of 2 series of measurements (whose values span 0.4 eV), and the barrier for holes is 0.18 eV below the median of 2 series of measurements (whose values span 0.8 eV).", "this_stack": {"electron_barrier_ev": 1.704, "hole_barrier_ev": 2.643, "r2scan_gap_at_one_k_point_ev": 1.046}, "mean_of_all_stacks": {"electron_barrier_ev": 1.638, "hole_barrier_ev": 2.708, "percent_with_a_gap": 100.0}, "partly_crystallised": false, "strongest_bragg_peak_of_the_cations": 0.271, "mean_atom_of_the_channel_faces": {"bonds_to_insulator_anions": 2.0, "bonds_to_insulator_cations": 0.0, "bonds_along_the_face": 0.0, "share_with_under_four_bonds": 0.0}, "largest_force_left_ev_angstrom": 0.08, "quench_ps": 13.8, "structure_from_learned_potential": {"lattice_angstrom": [[10.88, 0.0, 0.0], [0.0, 10.88, 0.0], [0.0, 0.0, 32.496]], "sites_fractional": [["Si", 0.9812, 0.9853, 0.4215], ["Si", 0.2813, 0.2772, 0.4247], ["Si", 0.011, 0.5391, 0.4245], ["Si", 0.2345, 0.7277, 0.4201], ["Si", 0.5194, 0.0223, 0.419], ["Si", 0.7292, 0.2236, 0.4181], ["Si", 0.49, 0.4797, 0.4178], ["Si", 0.7679, 0.7849, 0.4211], ["Si", 0.1212, 0.3791, 0.385], ["Si", 0.3772, 0.1338, 0.3781], ["Si", 0.1266, 0.8763, 0.3794], ["Si", 0.3762, 0.6222, 0.3774], ["Si", 0.6255, 0.3685, 0.3761], ["Si", 0.8756, 0.1218, 0.3772], ["Si", 0.6254, 0.881, 0.3767], ["Si", 0.8722, 0.6348, 0.3789], ["Si", 0.0033, 0.2532, 0.338], ["Si", 0.2511, 0.003, 0.3367], ["Si", 0.0007, 0.7531, 0.3355], ["Si", 0.246, 0.4966, 0.337], ["Si", 0.5001, 0.2497, 0.3336], ["Si", 0.7512, 0.001, 0.3341], ["Si", 0.5008, 0.7505, 0.3359], ["Si", 0.7511, 0.5023, 0.3365], ["Si", 0.125, 0.125, 0.2929], ["Si", 0.375, 0.375, 0.2929], ["Si", 0.125, 0.625, 0.2929], ["Si", 0.375, 0.875, 0.2929], ["Si", 0.625, 0.125, 0.2929], ["Si", 0.875, 0.375, 0.2929], ["Si", 0.625, 0.625, 0.2929], ["Si", 0.875, 0.875, 0.2929], ["Si", 0.0, 0.0, 0.2511], ["Si", 0.25, 0.25, 0.2511], ["Si", 0.0, 0.5, 0.2511], ["Si", 0.25, 0.75, 0.2511], ["Si", 0.5, 0.0, 0.2511], ["Si", 0.75, 0.25, 0.2511], ["Si", 0.5, 0.5, 0.2511], ["Si", 0.75, 0.75, 0.2511], ["Si", 0.125, 0.375, 0.2092], ["Si", 0.375, 0.125, 0.2092], ["Si", 0.125, 0.875, 0.2092], ["Si", 0.375, 0.625, 0.2092], ["Si", 0.625, 0.375, 0.2092], ["Si", 0.875, 0.125, 0.2092], ["Si", 0.625, 0.875, 0.2092], ["Si", 0.875, 0.625, 0.2092], ["Si", 0.0, 0.25, 0.1674], ["Si", 0.25, 0.0, 0.1674], ["Si", 0.0, 0.75, 0.1674], ["Si", 0.25, 0.5, 0.1674], ["Si", 0.5, 0.25, 0.1674], ["Si", 0.75, 0.0, 0.1674], ["Si", 0.5, 0.75, 0.1674], ["Si", 0.75, 0.5, 0.1674], ["Si", 0.125, 0.125, 0.1255], ["Si", 0.375, 0.375, 0.1255], ["Si", 0.125, 0.625, 0.1255], ["Si", 0.375, 0.875, 0.1255], ["Si", 0.625, 0.125, 0.1255], ["Si", 0.875, 0.375, 0.1255], ["Si", 0.625, 0.625, 0.1255], ["Si", 0.875, 0.875, 0.1255], ["Si", 0.0005, 0.0006, 0.0836], ["Si", 0.2512, 0.2493, 0.0833], ["Si", 0.0011, 0.4993, 0.0825], ["Si", 0.2562, 0.7417, 0.084], ["Si", 0.5085, 0.9927, 0.0868], ["Si", 0.749, 0.254, 0.0838], ["Si", 0.5022, 0.4981, 0.0801], ["Si", 0.753, 0.7458, 0.0819], ["Si", 0.1223, 0.3692, 0.0399], ["Si", 0.3925, 0.124, 0.048], ["Si", 0.1305, 0.8703, 0.0454], ["Si", 0.3748, 0.6204, 0.0363], ["Si", 0.6286, 0.3705, 0.037], ["Si", 0.8807, 0.1361, 0.043], ["Si", 0.626, 0.8729, 0.0415], ["Si", 0.882, 0.6263, 0.038], ["Si", 0.9811, 0.2694, 0.9938], ["Si", 0.2738, 0.9908, 0.0109], ["Si", 0.0356, 0.7351, 0.9984], ["Si", 0.227, 0.5026, 0.9958], ["Si", 0.5241, 0.2115, 0.9985], ["Si", 0.7428, 0.0206, 0.0058], ["Si", 0.4723, 0.7827, 0.9982], ["Si", 0.7749, 0.4809, 0.9967], ["Y", 0.3345, 0.4383, 0.5184], ["O", 0.4895, 0.2596, 0.6732], ["Y", 0.8538, 0.6532, 0.7411], ["O", 0.7194, 0.7234, 0.6979], ["Y", 0.7498, 0.0221, 0.7548], ["O", 0.4195, 0.8615, 0.6896], ["O", 0.7877, 0.2804, 0.4596], ["Y", 0.231, 0.548, 0.7428], ["O", 0.5525, 0.8222, 0.5371], ["O", 0.9758, 0.7797, 0.549], ["O", 0.9363, 0.5313, 0.4674], ["O", 0.3683, 0.5325, 0.7957], ["Y", 0.596, 0.867, 0.8274], ["Y", 0.9883, 0.5121, 0.8228], ["Y", 0.58, 0.6543, 0.5812], ["Y", 0.2165, 0.0393, 0.8335], ["Y", 0.5835, 0.5236, 0.801], ["O", 0.7248, 0.533, 0.9532], ["Y", 0.6816, 0.3657, 0.6652], ["O", 0.704, 0.2142, 0.8984], ["O", 0.7556, 0.6115, 0.5386], ["O", 0.4408, 0.2403, 0.9591], ["Y", 0.2622, 0.2254, 0.9314], ["O", 0.7277, 0.8217, 0.5983], ["O", 0.6329, 0.1097, 0.9849], ["O", 0.5667, 0.5193, 0.639], ["O", 0.2961, 0.782, 0.4615], ["Y", 0.7871, 0.3896, 0.9008], ["O", 0.4188, 0.738, 0.6111], ["O", 0.243, 0.7473, 0.7628], ["O", 0.128, 0.6175, 0.9854], ["O", 0.519, 0.7366, 0.7748], ["Y", 0.8862, 0.1212, 0.6732], ["O", 0.9182, 0.939, 0.7154], ["Y", 0.07, 0.8648, 0.7553], ["O", 0.2384, 0.7545, 0.8879], ["O", 0.3372, 0.5794, 0.6869], ["O", 0.9092, 0.1547, 0.7696], ["Y", 0.5382, 0.644, 0.701], ["O", 0.2032, 0.0762, 0.9785], ["Y", 0.0693, 0.9563, 0.5735], ["O", 0.1305, 0.6272, 0.4339], ["O", 0.3492, 0.2262, 0.8699], ["Y", 0.8306, 0.8332, 0.6563], ["O", 0.5206, 0.0365, 0.6058], ["O", 0.2576, 0.2092, 0.468], ["O", 0.7141, 0.2301, 0.7201], ["O", 0.4916, 0.7238, 0.8651], ["O", 0.0612, 0.4343, 0.7613], ["O", 0.5278, 0.0548, 0.7449], ["Y", 0.9071, 0.8136, 0.843], ["Y", 0.8532, 0.3451, 0.749], ["O", 0.3751, 0.9142, 0.8248], ["Y", 0.7226, 0.0444, 0.5957], ["O", 0.5141, 0.7533, 0.9515], ["O", 0.8318, 0.4741, 0.6971], ["O", 0.0565, 0.1613, 0.5592], ["Y", 0.1278, 0.3364, 0.5846], ["Y", 0.7868, 0.8195, 0.5301], ["O", 0.4551, 0.5895, 0.5295], ["O", 0.0424, 0.6625, 0.7005], ["O", 0.6566, 0.5004, 0.8676], ["O", 0.0318, 0.2135, 0.9506], ["Y", 0.3973, 0.9108, 0.575], ["Y", 0.1248, 0.614, 0.9099], ["Y", 0.5213, 0.0438, 0.6722], ["O", 0.1875, 0.3734, 0.6502], ["O", 0.9505, 0.6292, 0.8779], ["Y", 0.9255, 0.1484, 0.8347], ["O", 0.2472, 0.9633, 0.5335], ["Y", 0.293, 0.3605, 0.8228], ["O", 0.5342, 0.9971, 0.8872], ["Y", 0.9731, 0.567, 0.5453], ["Y", 0.2512, 0.0006, 0.4724], ["O", 0.8765, 0.3749, 0.9788], ["Y", 0.9178, 0.1873, 0.5115], ["Y", 0.0195, 0.4713, 0.6703], ["O", 0.9062, 0.3426, 0.8506], ["O", 0.0253, 0.7967, 0.9532], ["Y", 0.7278, 0.0121, 0.9091], ["O", 0.7108, 0.9946, 0.6725], ["O", 0.2163, 0.9043, 0.616], ["O", 0.9185, 0.0082, 0.8861], ["O", 0.1491, 0.4691, 0.5326], ["O", 0.7009, 0.0687, 0.8235], ["O", 0.8789, 0.8806, 0.4354], ["O", 0.8147, 0.029, 0.5364], ["Y", 0.04, 0.9982, 0.939], ["O", 0.5679, 0.5367, 0.4556], ["O", 0.7664, 0.2189, 0.6297], ["Y", 0.5018, 0.273, 0.7427], ["O", 0.6247, 0.123, 0.4328], ["O", 0.214, 0.024, 0.9013], ["O", 0.3793, 0.3915, 0.4398], ["O", 0.0431, 0.9487, 0.8176], ["O", 0.4561, 0.9611, 0.4589], ["O", 0.1313, 0.2158, 0.8176], ["Y", 0.3212, 0.7002, 0.8274], ["Y", 0.3869, 0.9019, 0.7544], ["O", 0.7038, 0.7533, 0.465], ["O", 0.3655, 0.8909, 0.9851], ["O", 0.9939, 0.2705, 0.6989], ["O", 0.9975, 0.4894, 0.6058], ["O", 0.5729, 0.4686, 0.7328], ["O", 0.7293, 0.8212, 0.8794], ["O", 0.8256, 0.9734, 0.9673], ["O", 0.039, 0.0458, 0.463], ["O", 0.3002, 0.3191, 0.7533], ["O", 0.1793, 0.5142, 0.8522], ["Y", 0.3827, 0.8798, 0.9076], ["O", 0.9238, 0.9909, 0.6236], ["Y", 0.7567, 0.4707, 0.4889], ["Y", 0.4977, 0.7347, 0.4819], ["Y", 0.5519, 0.1854, 0.8563], ["O", 0.8748, 0.3733, 0.5312], ["O", 0.2129, 0.0213, 0.7558], ["Y", 0.2788, 0.762, 0.6553], ["Y", 0.6384, 0.6621, 0.9062], ["Y", 0.3797, 0.4068, 0.642], ["O", 0.2376, 0.4426, 0.9499], ["Y", 0.1273, 0.2169, 0.7483], ["O", 0.7721, 0.842, 0.7905], ["O", 0.9896, 0.7019, 0.7915], ["O", 0.7952, 0.5137, 0.7856], ["O", 0.5175, 0.3253, 0.8087], ["O", 0.3361, 0.3582, 0.5782]]}, "structure_after_r2scan": {"lattice_angstrom": [[10.88, 0.0, 0.0], [0.0, 10.88, 0.0], [0.0, 0.0, 32.496]], "sites_fractional": [["Si", 0.9779, 0.9856, 0.4199], ["Si", 0.2787, 0.2768, 0.4229], ["Si", 0.0075, 0.5396, 0.4228], ["Si", 0.2313, 0.7275, 0.4183], ["Si", 0.5151, 0.0234, 0.4177], ["Si", 0.7251, 0.2235, 0.4167], ["Si", 0.4875, 0.4799, 0.4157], ["Si", 0.7648, 0.7857, 0.4197], ["Si", 0.1183, 0.3791, 0.3847], ["Si", 0.3746, 0.1347, 0.3769], ["Si", 0.1244, 0.8769, 0.3785], ["Si", 0.374, 0.6232, 0.3762], ["Si", 0.6239, 0.3691, 0.3749], ["Si", 0.8731, 0.123, 0.3764], ["Si", 0.6221, 0.8818, 0.3762], ["Si", 0.8694, 0.6357, 0.378], ["Si", 0.0024, 0.2527, 0.3373], ["Si", 0.2502, 0.0024, 0.3361], ["Si", 0.9995, 0.7525, 0.335], ["Si", 0.2445, 0.4953, 0.3365], ["Si", 0.4995, 0.2492, 0.3328], ["Si", 0.75, 0.0003, 0.3337], ["Si", 0.5001, 0.7502, 0.3352], ["Si", 0.7507, 0.5021, 0.3358], ["Si", 0.125, 0.125, 0.2929], ["Si", 0.375, 0.375, 0.2929], ["Si", 0.125, 0.625, 0.2929], ["Si", 0.375, 0.875, 0.2929], ["Si", 0.625, 0.125, 0.2929], ["Si", 0.875, 0.375, 0.2929], ["Si", 0.625, 0.625, 0.2929], ["Si", 0.875, 0.875, 0.2929], ["Si", 0.0, 0.0, 0.2511], ["Si", 0.25, 0.25, 0.2511], ["Si", 0.0, 0.5, 0.2511], ["Si", 0.25, 0.75, 0.2511], ["Si", 0.5, 0.0, 0.2511], ["Si", 0.75, 0.25, 0.2511], ["Si", 0.5, 0.5, 0.2511], ["Si", 0.75, 0.75, 0.2511], ["Si", 0.125, 0.375, 0.2092], ["Si", 0.375, 0.125, 0.2092], ["Si", 0.125, 0.875, 0.2092], ["Si", 0.375, 0.625, 0.2092], ["Si", 0.625, 0.375, 0.2092], ["Si", 0.875, 0.125, 0.2092], ["Si", 0.625, 0.875, 0.2092], ["Si", 0.875, 0.625, 0.2092], ["Si", 0.0, 0.25, 0.1674], ["Si", 0.25, 0.0, 0.1674], ["Si", 0.0, 0.75, 0.1674], ["Si", 0.25, 0.5, 0.1674], ["Si", 0.5, 0.25, 0.1674], ["Si", 0.75, 0.0, 0.1674], ["Si", 0.5, 0.75, 0.1674], ["Si", 0.75, 0.5, 0.1674], ["Si", 0.125, 0.125, 0.1255], ["Si", 0.375, 0.375, 0.1255], ["Si", 0.125, 0.625, 0.1255], ["Si", 0.375, 0.875, 0.1255], ["Si", 0.625, 0.125, 0.1255], ["Si", 0.875, 0.375, 0.1255], ["Si", 0.625, 0.625, 0.1255], ["Si", 0.875, 0.875, 0.1255], ["Si", 0.9996, 0.001, 0.0837], ["Si", 0.2505, 0.2495, 0.0831], ["Si", 0.9997, 0.4999, 0.0822], ["Si", 0.255, 0.7417, 0.0838], ["Si", 0.5066, 0.9944, 0.0865], ["Si", 0.7476, 0.2548, 0.0836], ["Si", 0.501, 0.498, 0.08], ["Si", 0.7517, 0.7463, 0.0819], ["Si", 0.1196, 0.368, 0.0396], ["Si", 0.3888, 0.1234, 0.047], ["Si", 0.127, 0.8692, 0.0453], ["Si", 0.3719, 0.6187, 0.0358], ["Si", 0.6247, 0.369, 0.0364], ["Si", 0.8786, 0.1356, 0.043], ["Si", 0.6231, 0.8724, 0.0414], ["Si", 0.8782, 0.6256, 0.0373], ["Si", 0.9767, 0.2693, 0.9937], ["Si", 0.2697, 0.9886, 0.0106], ["Si", 0.0319, 0.7342, 0.9983], ["Si", 0.2221, 0.5017, 0.9952], ["Si", 0.52, 0.2098, 0.9969], ["Si", 0.7396, 0.0207, 0.0063], ["Si", 0.4695, 0.7812, 0.9984], ["Si", 0.7705, 0.4799, 0.9961], ["Y", 0.3308, 0.4357, 0.5159], ["O", 0.4808, 0.2633, 0.6717], ["Y", 0.8603, 0.6374, 0.7358], ["O", 0.7182, 0.7137, 0.6971], ["Y", 0.727, 0.0311, 0.755], ["O", 0.4106, 0.856, 0.6874], ["O", 0.7826, 0.2803, 0.4584], ["Y", 0.213, 0.5594, 0.7403], ["O", 0.5439, 0.8191, 0.5354], ["O", 0.9671, 0.7771, 0.5478], ["O", 0.931, 0.532, 0.4656], ["O", 0.3589, 0.5406, 0.7934], ["Y", 0.5838, 0.8721, 0.8276], ["Y", 0.9762, 0.5195, 0.8222], ["Y", 0.5713, 0.6512, 0.5796], ["Y", 0.2198, 0.0464, 0.8338], ["Y", 0.5737, 0.5239, 0.7995], ["O", 0.7184, 0.5301, 0.9522], ["Y", 0.6713, 0.3663, 0.6646], ["O", 0.7038, 0.2091, 0.8932], ["O", 0.749, 0.6092, 0.5375], ["O", 0.4396, 0.2381, 0.9564], ["Y", 0.2551, 0.2236, 0.9313], ["O", 0.7152, 0.821, 0.5965], ["O", 0.6309, 0.1088, 0.9833], ["O", 0.5596, 0.5188, 0.6372], ["O", 0.2938, 0.7817, 0.4596], ["Y", 0.7788, 0.388, 0.9002], ["O", 0.405, 0.732, 0.6076], ["O", 0.2282, 0.7551, 0.7614], ["O", 0.1237, 0.6167, 0.9844], ["O", 0.5144, 0.7424, 0.771], ["Y", 0.8731, 0.1173, 0.6719], ["O", 0.9098, 0.9404, 0.7131], ["Y", 0.0557, 0.8784, 0.7575], ["O", 0.2286, 0.7562, 0.8882], ["O", 0.3308, 0.5781, 0.6856], ["O", 0.8849, 0.1548, 0.7756], ["Y", 0.5298, 0.6488, 0.7024], ["O", 0.1997, 0.0711, 0.977], ["Y", 0.0596, 0.9535, 0.5718], ["O", 0.1269, 0.6277, 0.4323], ["O", 0.332, 0.2253, 0.8677], ["Y", 0.8121, 0.8363, 0.6551], ["O", 0.5095, 0.0344, 0.6022], ["O", 0.256, 0.2102, 0.4666], ["O", 0.7054, 0.228, 0.7194], ["O", 0.4798, 0.7232, 0.8652], ["O", 0.0493, 0.4355, 0.7611], ["O", 0.5034, 0.0614, 0.7376], ["Y", 0.8977, 0.8224, 0.8439], ["Y", 0.8453, 0.3402, 0.7491], ["O", 0.366, 0.9119, 0.8229], ["Y", 0.7117, 0.0456, 0.5933], ["O", 0.5112, 0.7529, 0.9514], ["O", 0.8296, 0.4654, 0.6951], ["O", 0.0509, 0.1578, 0.5566], ["Y", 0.1271, 0.3307, 0.5812], ["Y", 0.7783, 0.8172, 0.5292], ["O", 0.4511, 0.5857, 0.527], ["O", 0.0502, 0.638, 0.6983], ["O", 0.6519, 0.5005, 0.8659], ["O", 0.0269, 0.2125, 0.9504], ["Y", 0.3867, 0.9057, 0.5727], ["Y", 0.1145, 0.6159, 0.9091], ["Y", 0.5049, 0.046, 0.6688], ["O", 0.1824, 0.3576, 0.6476], ["O", 0.9419, 0.6374, 0.8768], ["Y", 0.9384, 0.1562, 0.8378], ["O", 0.2371, 0.959, 0.5317], ["Y", 0.2839, 0.3684, 0.8206], ["O", 0.5214, 0.9996, 0.8892], ["Y", 0.9687, 0.5628, 0.5433], ["Y", 0.2461, 0.0011, 0.471], ["O", 0.872, 0.3738, 0.9781], ["Y", 0.9122, 0.1854, 0.5096], ["Y", 0.0162, 0.4542, 0.6674], ["O", 0.9101, 0.3498, 0.8536], ["O", 0.0196, 0.7958, 0.953], ["Y", 0.7151, 0.0126, 0.9116], ["O", 0.6949, 0.994, 0.6701], ["O", 0.2065, 0.9009, 0.6141], ["O", 0.9045, 0.0106, 0.8861], ["O", 0.1449, 0.465, 0.5297], ["O", 0.6297, 0.0709, 0.8138], ["O", 0.8755, 0.8816, 0.4337], ["O", 0.8065, 0.0279, 0.5345], ["Y", 0.0312, 0.9974, 0.939], ["O", 0.5652, 0.5354, 0.4538], ["O", 0.7536, 0.2179, 0.6286], ["Y", 0.4909, 0.2725, 0.7418], ["O", 0.621, 0.1232, 0.4314], ["O", 0.2019, 0.027, 0.9002], ["O", 0.3774, 0.3907, 0.4372], ["O", 0.0421, 0.9565, 0.8198], ["O", 0.4507, 0.9635, 0.4576], ["O", 0.1255, 0.2192, 0.8156], ["Y", 0.3074, 0.7035, 0.827], ["Y", 0.3761, 0.904, 0.7522], ["O", 0.6997, 0.7534, 0.4635], ["O", 0.3614, 0.8879, 0.9851], ["O", 0.9847, 0.2603, 0.6999], ["O", 0.9987, 0.4818, 0.6032], ["O", 0.567, 0.4683, 0.7318], ["O", 0.7182, 0.8251, 0.8799], ["O", 0.8216, 0.9723, 0.9676], ["O", 0.0347, 0.0472, 0.4614], ["O", 0.2919, 0.3222, 0.7518], ["O", 0.1699, 0.5232, 0.8501], ["Y", 0.3761, 0.8756, 0.9086], ["O", 0.9101, 0.9902, 0.6213], ["Y", 0.7509, 0.4702, 0.4875], ["Y", 0.4931, 0.7327, 0.48], ["Y", 0.5355, 0.1886, 0.8565], ["O", 0.8709, 0.3719, 0.5293], ["O", 0.2037, 0.0262, 0.7548], ["Y", 0.2698, 0.757, 0.6531], ["Y", 0.6313, 0.6614, 0.9051], ["Y", 0.3726, 0.4092, 0.6407], ["O", 0.2328, 0.4406, 0.9493], ["Y", 0.1251, 0.2183, 0.747], ["O", 0.766, 0.8678, 0.7947], ["O", 0.9757, 0.7083, 0.7893], ["O", 0.789, 0.5115, 0.7837], ["O", 0.5001, 0.3316, 0.8084], ["O", 0.3331, 0.3596, 0.5761]]}, "definitions": "The barrier for holes is the channel's valence edge less the insulator's, and that for electrons is the insulator's conduction edge less the channel's. By our own rule, the glass's valence edge passes over one filled level for every 20 anions, which in oxides usually puts it 0.2 to 0.7 eV under the highest, and with nitrogen can put it further. Its conduction edge passes over up to as many empty levels that are spread over fewer than ten atoms.", "run_times": ["r²SCAN and HSE06 on the channel's crystal in our DFT code (8 atoms): 26 s on 16 vCPUs (Intel Xeon).", "melt, quench and vibrations of the glass with PET-MAD, 6 runs (100 atoms): 794 to 1,457 s each on 4 vCPUs (AMD EPYC, Intel Xeon).", "r²SCAN relaxation of the glass in our DFT code, 6 runs (100 atoms): 71 to 793 s each on 16 vCPUs (AMD EPYC, Intel Xeon).", "levels of the glass in our DFT code, once with HSE06 and twice with dielectric-dependent PBE0, 6 runs (100 atoms): 268 to 374 s each on 16 vCPUs (AMD EPYC, Intel Xeon).", "melt and quench of the insulator on the channel with PET-MAD, 10 runs (214 atoms): 526 to 1,783 s each on 16 vCPUs (AMD EPYC, Intel Xeon).", "r²SCAN relaxation of the stack in our DFT code, 10 runs (214 atoms): 92 to 303 s each on 16 vCPUs (AMD EPYC, Intel Xeon)."]}